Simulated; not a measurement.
{"formula": "ScIrZn", "space_group": "P-62m", "property": "Bader charges", "method": {"name": "r²SCAN, with Bader's analysis of the density", "program": "our DFT code", "known_error": "In our tests on over 100 crystals, our DFT code's and VASP's mean charges of an element differed by 0.01 e in the median, and by about 0.3 e at most, in perchlorates, where our DFT code's match a calculation with all the electrons."}, "notes": ["Sites are numbered by element in the order of the structure's list, and are given only where an element's atoms differ by 0.05 e or more.", "A Bader charge is not an oxidation state: in a salt it's usually smaller, and in an alloy it also counts how the atoms share the space.", "Our own script averages the atoms' charges, and gives any maximum of the density on a bond between two like atoms of a non-metal or metalloid to those atoms.", "Electrons between the atoms, as in an electride, count as an atom's unless the density has a maximum there.", "The values leave out spin–orbit coupling."], "structure": {"cell": {"a": 7.335, "c": 3.157}, "sites": [["Sc", "3f", 0.3835, 0, 0], ["Ir", "1a", 0, 0, 0], ["Ir", "2d", "1/3", "2/3", 0.5], ["Zn", "3g", 0.7177, 0, 0.5]], "relaxed_in": "r²SCAN", "starting_structure": "a calculated one from the Alexandria database"}, "values": {"mean_charges_e": {"Sc": 1.59, "Ir": -1.65, "Zn": 0.05}, "charges_of_unlike_sites_e": {"Ir1": -1.33, "Ir2": -1.81}, "mean_basin_volumes_Å3": {"Sc": 10.3, "Ir": 24.3, "Zn": 14.4}}, "ground_state": {"method": "r²SCAN", "program": "our DFT code", "energy_above_hull_meV_per_atom": 96, "magnetic_order": "none"}, "run_times": {"this_property": ["Our DFT code, r²SCAN single point with Bader charges (9 atoms, 784 k-points): 47 s on 4 vCPUs (Intel Xeon)."]}}